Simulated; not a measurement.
{"formula": "AgZnPS4", "space_group": "I-4", "property": "band gap under pressure", "method": {"name": "r²SCAN, from cells of slightly less and more volume with the shape and atoms relaxed, at 0 K", "program": "dft", "known_error": "In our tests of r²SCAN on nine mostly stiff crystals without moments, the gap's dE/d ln V was on average 1.0 eV from the measured one and its dE/dP 7 meV per GPa, though a soft crystal's error per GPa can be many times that."}, "notes": ["The remaining notes are on the crystal's structure and ground state.", "r²SCAN puts Cu's and Ag's filled d levels too high, so such a compound's gap is typically 0.6 to 1.1 eV too narrow, and can close."], "caution": "Some of these results are doubtful; see the notes after them.", "structure": {"cell": {"a": 5.797, "c": 9.269}, "sites": [["Ag", "2a", 0, 0, 0], ["Zn", "2b", 0, 0, 0.5], ["P", "2c", 0, 0.5, 0.25], ["S", "8g", 0.2026, 0.2693, 0.3611]], "relaxed_in": "r²SCAN", "starting_structure": "a calculated one from the Open Quantum Materials Database"}, "values": {"gap_slope_with_pressure_meV_per_GPa": null, "gap_slope_with_log_volume_eV": null, "least_direct_gap_slope_with_log_volume_eV": 1.33, "hydrostatic_bulk_modulus_GPa": 40.3}, "ground_state": {"method": "r²SCAN", "program": "dft", "energy_above_hull_meV_per_atom": 0, "band_gap_eV": 2.79, "magnetic_order": "none"}, "notes_on_the_results": {"notes": ["With 2% less and more volume (steps of 0.02 in ln V), and the shape and atoms relaxed, the pressure changes by +0.84 and −0.77 GPa, which is a bulk modulus of 40.3 GPa. Each 1% of volume changes a by 0.44% and c by 0.12%.", "The r²SCAN gap changes by −12 meV when squeezed and by −51 meV when stretched. Those make no single slope, as the bottom of the conduction bands moves to another k-point when stretched. The squeezed side alone gives a dE/d ln V of 0.58 eV and the stretched side −2.53, and neither counts as a result.", "The least direct gap changes by −26 meV when squeezed and by +27 meV when stretched, so its dE/d ln V is 1.33 eV and its dE/dP is −33.1 meV per GPa."]}, "run_times": {"this_property": ["r²SCAN relaxation in a fixed cell, 5 runs (7 atoms, 245 k-points): from 6 s (2 steps) to 9 s (4 steps) on 16 vCPUs (AMD EPYC), summing to 35 s.", "r²SCAN single point with band energies, 3 runs (7 atoms, 4×4×4 k-mesh): from 9 s (bands at 46 k-points) to 11 s (bands at 45 k-points) on 4 vCPUs (AMD EPYC), summing to 30 s.", "Together these used 11 vCPU-minutes."]}}